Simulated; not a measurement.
{"formula": "ZrTiPdAg", "space_group": "P4mm", "property": "orbital make-up of the electronic states", "method": {"name": "r²SCAN, with Löwdin's projections of the states", "program": "our DFT code", "known_error": "In our tests on 61 crystals, our DFT code and VASP agreed within 0.05 eV on a centre and 1 point on a share nine times in ten, but another choice of orbitals often changes a share by 10 to 60% of itself, and typically moves a centre by 0.1 eV, or by 0.3 for an early metal's d and 0.7 for a metal's p."}, "notes": ["Our DFT code projects the states on free atoms' orbitals, made orthogonal by Löwdin's method, and our own script averages over energy, so counts and shares are approximate.", "A shell's centre is the mean energy of the middle 80% of its filled states, over all its element's atoms, and its marks are the means around their 10% and 90% points. Its count includes its share of the bonds, so a formally empty shell has one too.", "Energies are from the Fermi level, and states are counted down to −12 eV, or −17 for Zr 4d and Ti 3d. A shell may have gaps between its marks, so its centre is a mean and needn't be a level. Weight in a distant band can pull a mark far out, and the centre too.", "Densities of states are of both spins, and are converged to about 5%, except beside narrow peaks and in dips. Those at the Fermi level are averaged over about 0.1 eV, so beside a steep edge they take in its tail.", "The rest of the states lies in shells that aren't named, such as most elements' outer s, or in no orbital, as between the atoms. Most metals' empty p shells aren't projected on, so their neighbours' counts and shares take in part of that weight."], "caution": "The crystal's structure or ground state is in some doubt; see the notes after the results.", "values": {"filled_shells": {"Zr 4d": {"electrons_per_atom": 3.1, "centre_eV": -1.76, "lower_mark_eV": -4.2, "upper_mark_eV": -0.5}, "Ti 3d": {"electrons_per_atom": 2.8, "centre_eV": -1.13, "lower_mark_eV": -4.1, "upper_mark_eV": -0.3}, "Pd 4d": {"electrons_per_atom": 9.3, "centre_eV": -3.24, "lower_mark_eV": -4.8, "upper_mark_eV": -2.0}, "Ag 4d": {"electrons_per_atom": 9.7, "centre_eV": -5.29, "lower_mark_eV": -5.8, "upper_mark_eV": -3.6}}, "states_at_the_fermi_level_per_eV_per_atom": 0.43, "mean_states_per_eV_per_atom_in_ranges_from_the_fermi_level": {"−1.5 to 0 eV": 0.94, "−0.3 to 0 eV": 0.53, "0 to 0.3 eV": 0.48, "0 to 1.5 eV": 0.77}, "shares_at_the_fermi_level_percent": {"Ti 3d": 42, "Zr 4d": 23, "Pd 4d": 5, "Ag 4d": 2, "the rest": 29}, "states_at_the_fermi_level_per_eV_per_atom_of_its_element": {"Zr 4d": 0.39, "Ti 3d": 0.72, "Pd 4d": 0.085, "Ag 4d": 0.028}}, "structure": {"cell": {"a": 3.35, "c": 6.332}, "sites": [["Zr", "1a", 0, 0, 0], ["Ti", "1b", 0.5, 0.5, 0.2894], ["Pd", "1b", 0.5, 0.5, 0.7665], ["Ag", "1a", 0, 0, 0.5165]], "relaxed_in": "r²SCAN", "starting_structure": "a calculated one from the Alexandria database"}, "ground_state": {"method": "r²SCAN", "program": "our DFT code", "energy_above_hull_meV_per_atom": 42, "magnetic_order": "antiferromagnetic"}, "notes_on_the_results": {"notes": ["Within 1.5 eV of the Fermi level the density of states, per eV and atom and averaged over about 0.1 eV, is highest (2.00) at −0.75 eV. It stays above half of that from −1.03 to −0.53 eV. Within 1.5 eV of the Fermi level it is lowest (0.39) at +0.05 eV.", "The remaining notes are on the crystal's structure and ground state.", "Only some starts reach its moments, and DFT often gives such a metal moments that the real one lacks, so this one's may not be real."]}, "run_times": {"this_property": ["Our DFT code, r²SCAN single point with density of states (8 atoms, 8×8×8 k-mesh, 15×15×15 k-mesh for the density of states, spin-polarised): 47 s on 16 vCPUs (AMD EPYC)."]}}